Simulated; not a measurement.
{"title": "The residual resistivity of amorphous Co35Mo65", "composition, at.%": {"Co": 35.0, "Mo": 65.0}, "series": ["The residual resistivity of amorphous Co–Mo"], "method": "The Kubo–Greenwood formula, summed by our own script on the levels and velocities of plane-wave PAW DFT in VASP 6.6.1, in PBEsol, r²SCAN and LDA, all on structures that PBEsol relaxed at 400 eV on 2×2×2 k-points. Each method has one self-consistent run on each cell, on 8 other inequivalent k-points, at 400 eV, with a Gaussian smearing of 0.1 eV and the PBE PAW datasets Co and Mo. The moments are collinear and began parallel, but were free to turn over, and no other magnetic order was tried. Each spin's resistivity is fitted alone, and the two are combined in parallel, as if no spin flipped. PBEsol comes first, since r²SCAN tends to overestimate metals' moments. Since weak moments are easily lost, each run's charge first settled without spin, and moments of 0.8 μB on each Co then had 20 steps of plain mixing, before Pulay's. The atoms' relaxation lacked that care, and may have had smaller moments or none. A periodic cell conducts perfectly by itself, so each one's conductivity, as a mean over directions, was summed with an added scattering rate η of 0.1 to 0.5 eV (a Lorentzian's half width), and fitted to 1/(ρ + aη) + cη. The result is the cells' mean ρ, and the extrapolation is our own. The atoms are at rest, so it leaves out phonons, as well as grain boundaries, surfaces, spin–orbit coupling and localisation beyond the cell.", "structures found by": "Three glasses of 140 atoms in a cube were quenched on the learned potential PET-MAD-XS, which has no spin, with every mass set to 40 u. Each random packing was held at 4200 K for 4 ps, cooled to 1260 K at a fixed volume, in 20 ps, and then further at zero pressure. The learned potential PET-MAD relaxed its atoms, and PBEsol then relaxed those and its volume. That is a far faster quench than any real one, and a deposited film may be less dense, differently ordered, partly crystalline or of several phases.", "our tests": "We haven't tested the size of the glass's cell, or the speed of its quench.", "lab check": "This method missed its lab check on glasses. r²SCAN (or PBEsol, for one with moments) was off by a factor of 1.5 on average, where our limit for passing is 1.35, against the measured resistivities of 14 amorphous alloys of transition metals with Si, Al or N. It was too low for 12 of them, and sevenfold too low for the richest in Si. It also put two of Ti with Si in the wrong order, among three pairs that differ only in composition. All were of two elements, only one had N, and none had Cu, Ru, Rh, Ir, B, C, O or two transition metals.", "doubts": ["Its moments began parallel, and its electrons' spins never flip. Unaligned moments or spin–orbit coupling could raise the value. r²SCAN tends to overestimate metals' moments."], "results": {"PBEsol": {"the residual resistivity, in µΩ·cm": 103, "the same from each cell alone, µΩ·cm": [102, 100, 107], "the same from η of 0.2 to 0.6 eV, µΩ·cm": 103, "the same for each spin alone, along the starting moments and against them, as a mean over the cells with spin, µΩ·cm": [210, 210]}, "r²SCAN": {"the residual resistivity, in µΩ·cm": 111, "the same from each cell alone, µΩ·cm": [112, 111, 111], "the same from η of 0.2 to 0.6 eV, µΩ·cm": 111, "the same for each spin alone, along the starting moments and against them, as a mean over the cells with spin, µΩ·cm": [210, 230]}, "LDA": {"the residual resistivity, in µΩ·cm": 102, "the same from each cell alone, µΩ·cm": [101, 98.6, 105], "the same from η of 0.2 to 0.6 eV, µΩ·cm": 101, "the same for each spin alone, along the starting moments and against them, as a mean over the cells with spin, µΩ·cm": [200, 200]}}, "the methods' range, as % of their mean": 9, "each element's rough share of the states at the Fermi level within the atoms' spheres, in PBEsol, %": {"Co": 46, "Mo": 54}, "the relaxed cells, in PBEsol": {"density, g/cm³": 10.1, "shortest and typical distance from an atom of the first element to the nearest of the second, Å": {"Co–Co": [2.22, 2.39], "Co–Mo": [2.26, 2.42], "Mo–Mo": [2.36, 2.56]}}, "the first cell": {"vectors, Å": [[12.4, 0.0, 0.0], [0.0, 12.4, 0.0], [0.0, 0.0, 12.4]]}, "run_times": ["melting and quenching, on the learned potential PET-MAD-XS, 3 runs (140 atoms): 936 to 969 s each on 4 vCPUs (AMD EPYC).", "relaxations with the learned potential PET-MAD, and not DFT, 3 runs (140 atoms): 18 to 30 s each on 4 vCPUs (Intel Xeon).", "PBEsol test for moments, in VASP, 3 runs (140 atoms): 1,646 to 2,917 s each on 32 vCPUs (AMD EPYC, Intel Xeon).", "PBEsol relaxation, in VASP, 10 runs (140 atoms): 345 to 8,899 s each on 32 vCPUs (AMD EPYC, Intel Xeon).", "r²SCAN single point with optical matrix elements, in VASP, 3 runs (140 atoms): 5,329 to 11,860 s each on 32 vCPUs (AMD EPYC, Intel Xeon).", "PBEsol single point with optical matrix elements, in VASP, 3 runs (140 atoms): 3,970 to 5,208 s each on 32 vCPUs (AMD EPYC).", "LDA single point with optical matrix elements, in VASP, 3 runs (140 atoms): 4,190 to 4,580 s each on 32 vCPUs (AMD EPYC, Intel Xeon)."]}